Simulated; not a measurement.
{"formula": "Ce3VO6", "space_group": "R-3", "property": "band gap", "method": {"name": "HSE06, without phonons or spin–orbit coupling", "program": "dft", "known_error": "In our tests on 44 magnetic insulators of 3d metals, HSE06 missed the measured gap, mostly an edge of absorption, by 0.7 eV on average, and was usually too wide."}, "notes": ["HSE06's band edges were sought on its k-mesh, at points where the ground state's bands lie at or near their edges, and where its own levels pointed to a narrower gap. So a place that symmetry doesn't fix is usually taken from those bands, and is only rough.", "HSE06 can hold up moments and open a false gap in a compound that is really a metal, as many with one d electron or a mixed valence are.", "Coordinates of k are in the reciprocal axes of the conventional cell.", "The remaining notes are on the crystal's structure and ground state.", "r²SCAN+U can choose the wrong magnetic order, or give one to a crystal that really has none."], "caution": "Some of these results are doubtful; see the notes after them.", "values": {"band_gap_eV": 1.31, "gap_type": "direct", "valence_top_at": "near k = (0.67, −0.44, 0.11)", "conduction_bottom_at": "near k = (0.67, −0.44, 0.11)", "least_direct_gap_eV": 1.31, "sizes_of_the_largest_moments_within_atomic_spheres_μB": {"V": 1.62, "Ce": 0.93}}, "structure": {"cell": {"a": 9.953, "c": 10.561}, "sites": [["Ce", "18f", 0.0448, 0.2662, 0.1898], ["V", "3a", 0, 0, 0], ["V", "3b", 0, 0, 0.5], ["O", "18f", 0.0295, 0.192, 0.8926], ["O", "18f", 0.0356, 0.1981, 0.4007]], "relaxed_in": "r²SCAN+U (U = 1 eV on Ce and 1 eV on V)", "starting_structure": "a calculated one from the Alexandria database"}, "ground_state": {"method": "r²SCAN+U", "program": "dft", "energy_above_hull_meV_per_atom": 71, "band_gap_eV": 0.0, "magnetic_order": "ferromagnetic", "kind_of_order_is_decided_in_this_method": false}, "notes_on_the_results": {"notes": ["Both edges belong to the majority spin.", "The conduction bands are as low at the zone-boundary point k = (0, 1, 0.5), to within 0.01 eV.", "HSE06's state is the lower of two that were found with the d or f orbitals filled differently, by 22 meV per atom.", "The structure was relaxed as a metal's, since r²SCAN+U leaves it no gap.", "The remaining notes are on the crystal's structure and ground state.", "The magnetic order is undecided, since the lowest states are too close to rank with confidence.", "The V ions lie on a symmetry axis and, by a rough count from the net moment, may have their d level partly filled, and no run started from a Jahn–Teller distortion that alternates from ion to ion. So r²SCAN+U could have missed a gap that needs such a distortion, or an order of the orbitals or charges.", "The crystal comes out as a metal with its U, which suits insulators: a U favours moments, and an order of charges or orbitals that would open a gap can be missed."]}, "run_times": {"this_property": ["HSE06 single point with band energies (20 atoms, 54 k-points, bands at 11 k-points, spin-polarised): 24 min on 16 vCPUs (Intel Xeon).", "HSE06 single point with band energies, 2 runs (20 atoms, 54 k-points, spin-polarised): 14 min (bands at 11 k-points) and 21 min (bands at 14 k-points) on 32 vCPUs.", "PBEsol+U single point, 6 runs (20 atoms, 3×3×3 k-mesh, spin-polarised): 87 s to 16 min each on 4 vCPUs, summing to 59 min.", "PBEsol+U search for the lowest filling of the orbitals (20 atoms, 3×3×3 k-mesh, spin-polarised, light settings): 18 min on 4 vCPUs (AMD EPYC).", "Together these used 30 vCPU-hours."]}}